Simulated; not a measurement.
{"formula": "C2H2F3KO4S", "space_group": "P2_1/c", "property": "surface energy and band edges", "of": {"face": "(0 0 1)", "termination": "HO (out of H2O), with H (out of H2O) at 0.63 Å, F at 0.72 Å, C at 0.88 Å, O at 1.06 Å, S at 1.26 Å, C at 1.56 Å, O at 1.80 Å, F at 1.92 Å, KF at 2.09 Å, 2 O at 2.39 Å, KF at 2.70 Å, F at 2.86 Å, O at 2.98 Å, C at 3.23 Å, S at 3.52 Å, O at 3.73 Å, C at 3.90 Å, F at 4.07 Å, H2O at 4.22 Å, H2O at 4.82 Å and F at 4.97 Å beneath it as cut"}, "method": {"name": "r²SCAN+rVV10 on a slab", "program": "dft"}, "notes": ["The cut isn't flat, but goes round some atoms.", "The cut breaks 7.4 K–O (2.67 to 3.21 Å) bonds per nm², for the two new faces together.", "The slab is bare and stoichiometric. A learned potential (PET-OMat) chose its cut and starting positions, from which r²SCAN+rVV10 relaxed it.", "The remaining notes are on the crystal's structure and ground state.", "The gap in r²SCAN+rVV10 is typically 20 to 30% too narrow, by our tests."], "caution": "Some of these results are doubtful; see the notes after them.", "structure": {"cell": {"a": 11.562, "b": 6.97, "c": 8.917, "beta": 107.25}, "sites": [["K", "4e", 0.0681, 0.1679, 0.2109], ["H", "4e", 0.261, 0.6359, 0.466], ["H", "4e", 0.4049, 0.7477, 0.543], ["C", "4e", 0.3331, 0.6698, 0.5729], ["C", "4e", 0.3836, 0.0163, 0.1518], ["O", "4e", 0.076, 0.6851, 0.5931], ["O", "4e", 0.1444, 0.5273, 0.2478], ["O", "4e", 0.1418, 0.5411, 0.9724], ["O", "4e", 0.2909, 0.7191, 0.1809], ["S", "4e", 0.153, 0.6447, 0.117], ["F", "4e", 0.2993, 0.1191, 0.1949], ["F", "4e", 0.4225, 0.1262, 0.0532], ["F", "4e", 0.4763, -0.0107, 0.2823]], "relaxed_in": "r²SCAN+rVV10", "starting_structure": "a measured one from the Crystallography Open Database", "slab": {"atoms": 104, "thickness_A": 17.0, "surface_cell": {"a": 6.97, "b": 11.56, "gamma": 90.0}}}, "values": {"surface_energy_J_per_m2": null, "ionisation_energy_eV": null, "electron_affinity_eV": null}, "ground_state": {"method": "r²SCAN+rVV10", "program": "dft", "energy_above_hull_meV_per_atom": 221, "magnetic_order": "none"}, "notes_on_the_results": {"notes": ["More than 3.5 Å below the face, neighbouring atoms move 0.8 Å against each other as the slab relaxes, so it may no longer be a piece of this crystal. So its figures are unreliable, and none is given as a value.", "The remaining notes are on the crystal's structure and ground state.", "Its volume ends 5% smaller than in the measured structure from which it began. The calculation leaves out thermal and zero-point expansion."], "on_the_method": {"known_error": "None applies, since it gives no value."}}, "run_times": {"this_property": ["The learned potential PET-OMat, first guess at the structure, which DFT may not use (52 atoms): 26 s on 4 vCPUs (AMD EPYC).", "The learned potential PET-OMat, screening and relaxations of candidate slabs, 4 runs: from 4.1 min (at most 128 atoms, 1 face) to 14 min (at most 200 atoms, 5 faces) on 16 vCPUs, summing to 39 min.", "r²SCAN+rVV10 relaxation in a fixed cell, 5 runs (cell with vacuum): from 52 s (104 atoms, 6 k-points, 12 steps) to 3.7 min (52 atoms, 6 k-points, 21 steps) on 16 vCPUs, summing to 12 min.", "r²SCAN+rVV10 single point, 10 runs: from 17 s (52 atoms, 4 k-points, cell with vacuum) to 2.5 min (156 atoms, 6 k-points, cell with vacuum) on 16 vCPUs, summing to 7.2 min.", "r²SCAN+rVV10 single point with band energies, 4 runs: from 6 s (52 atoms, 12 k-points, bands at 1 k-point) to 3.2 min (156 atoms, 6 k-points, bands at 17 k-points, cell with vacuum) on 16 vCPUs, summing to 4.3 min.", "HSE06 single point with band energies (52 atoms, 8 k-points, bands at 1 k-point): 39 s on 16 vCPUs (AMD EPYC).", "HSE06 single point, 2 runs (cell with vacuum): 76 s (52 atoms, 4 k-points) and 97 s (104 atoms, 2 k-points) on 16 vCPUs (Intel Xeon).", "Together these used 18 vCPU-hours.", "These runs were for 3 cuts of its faces together."]}}